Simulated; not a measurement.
{"series": "HfI4* + H* → HfI3* + HI*, on the clean faces of conductors", "what_changes": "the face", "about": "These values are gathered from the members' own records, and the series may have further members that aren't given here. A pair of members is compared in the methods that have both. The methods disagree on it if two put it in opposite orders, each by more than any stated margin, and it's otherwise too close to tell if one is within that margin. Signs are counted likewise. A percentage is null where the mean size is within the margin. Agreement between methods doesn't show that they're right.", "quantities": [{"quantity": "the barrier, as the rise from the reactants to the highest of them, the top and the products, in eV", "methods_and_checks": ["Plane-wave PAW DFT. rev-vdW-DF2 made the structures and vibrations, from starts that learned potentials proposed, and r²SCAN+rVV10, optB88-vdW and RPBE are single points on those structures. optB88-vdW is close kin to rev-vdW-DF2, so their agreement shows little, and RPBE has no dispersion, so it binds large fragments too weakly. A star marks what is adsorbed. Each fragment is alone in its cell on a clean face, where a film that grows is crowded and rough. Energies are electronic, with no zero-point energy unless they say so. Against 15 barriers of small molecules on Ru, Rh, Ir and NiAl, derived from measurements (three are those of functionals that match molecular beams, one of them RPBE), the mean absolute error was 0.41 eV (46% of the mean size) in rev-vdW-DF2, 0.50 (55%) in r²SCAN+rVV10, 0.35 (39%) in optB88-vdW and 0.16 (18%) in RPBE. On average rev-vdW-DF2 put the 7 from the gas 0.56 eV (77%) too low, the 5 splittings on the surface 0.29 eV (31%) too low and the 3 recombinations 0.28 eV (22%) too high. In rev-vdW-DF2, 29 differences between them of over 0.2 eV (0.87 on average) were 58% off, and 86% had the right sign. So rev-vdW-DF2 missed our pass mark (0.2 eV and 25%, with differences under 50% off and 85% right in sign). RPBE met it. Trends between faces are barely tested. No measured case had a halogen, a precursor or a large ligand, or was on Mo or a silicide. In all 26 whole reactions that were checked against tabulated enthalpies (of metal halides, carbonyls and RuO₄), all four methods put the way from the gaseous precursor to the film too far uphill, by a mean 1.6 to 1.9 eV a molecule (47% to 57% of the mean size). Their spread doesn't show this error, and how it's shared among the steps is unknown."], "members": [{"member": "HfN(100)", "note": "No minimum was found for HI on this face, so the barrier leaves out the products. With HI as a gas they lie 3.47 eV above the reactants in rev-vdW-DF2, and 0.80 eV above this top, so freeing it takes at least that much more.", "rev-vdW-DF2": 2.67, "r²SCAN+rVV10": 2.96, "optB88-vdW": 2.74, "RPBE": 2.6}, {"member": "HfSi(210)", "r²SCAN+rVV10": 2.11, "optB88-vdW": 1.99, "RPBE": 1.88}]}]}